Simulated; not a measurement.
{"property": "migration barrier of a dopant or an impurity", "host": "Y3Al5O12", "host_structure": "garnet", "guest": "Sb", "defect": "interstitial Sb", "charge": 5, "unpaired_electrons": 0, "choice_of_charge": "A rough first look in r²SCAN tried the charges +5, +3, +1 and −1. This one was taken as the lowest of those over part of the gap. It needn't be the stable one at a given Fermi level.", "definition": "The highest point of the lowest path that was found on which the guest can travel without end in at least one direction, counted from the defect's lowest form (a form is a relaxed local minimum), at a fixed charge and spin. As for diffusion in equilibrium, the path needn't pass through that form, though a guest that starts there has to get out of it first. The guest may take a host atom's site while that atom stays beside it (within 3.3 Å for the lowest form, unless the path has a lower one, and about 4.7 Å on the way, or 0.3 Å more in the larger cell). It leaves out the energy to form the defect, and any trapping at others.", "method": "Plane-wave PAW DFT in our DFT code, on the host's r²SCAN lattice, with the supercell fixed and all atoms free. Forms were relaxed from many starts and joined by climbing-image elastic bands, in r²SCAN at 420 eV, in 80 sites with one mean-value k-point. The search then went on from its low forms and hops in 320 sites with the Γ point. In all it took 296 relaxations and 272 bands in r²SCAN. r²SCAN's barrier is from single points on the deciding structures, at 520 eV with one mean-value k-point. HSE06's adds to each of those the change from r²SCAN to HSE06 in the 80-site cell, where both relaxed the forms and the bands. HSE06 had no search of its own. The barrier has no spin polarisation. Single points at 420 eV, with the searches' k-points, then tested the lowest form and the highest saddle against r²SCAN's triplet and, if that lay under 2.5 eV above, against a start with opposite spins. Warnings about magnetism can come from those. A charged cell has a uniform background, and no correction, which would nearly cancel in a barrier. There is no zero-point, thermal, spin–orbit or added dispersion term.", "known_errors": "Against measured barriers of interstitials, r²SCAN missed 13 in covalent semiconductors, mostly silicon, by 0.11 eV on average (at worst 0.75 too low); 5 of H, Li and He in TiO₂, SnO₂ and In₂O₃ by 0.42 eV on average (at worst 1.15 too low); and 10 loosely measured ones, most in nitrides, by 0.43 eV on average (at worst 1.15 too low). HSE06 did about as well. None was of a halogen or in HfO₂, ZrO₂ or Al₂O₃, and a measured barrier can include trapping or be along a harder direction. The search can miss a lower form or path. A second one, with other random starts and twice the effort, moved 3 of 97 barriers by over 0.1 eV. VASP, on the same structures, came within 0.02 eV of 18 r²SCAN barriers of closed-shell defects in hosts with a gap, on average, and 0.11 at worst.", "doubts": ["Some of these results are doubtful; see the notes after them."], "migration_barrier_eV": {"r2SCAN": 2.51, "HSE06": 2.5}, "r2SCAN_barrier_is_for_travel": "in all three dimensions", "directions": {"about": "These are r²SCAN's as relaxed, and those by extent count from form A. Directions and planes are in the conventional cell, and stand for their equivalents, which together may span more dimensions than one path does. All but the lowest had a lighter search, and so are upper bounds.", "r2SCAN_barriers_by_extent_of_travel_eV": {"in all three dimensions": 2.51}, "if_it_never_rests_on_a_host_site": {"r2SCAN_barrier_eV": 1.29, "from_a_form_whose_r2SCAN_energy_is_eV": 1.22, "which_is": "Sb between the sites. Nearest to the guest are 6 O at 1.89 to 2.07 Å."}}, "path": {"about": "Structures and energies here are r²SCAN's as relaxed, before the final single points, and energies count from form A. A letter stands for all of a form's copies by symmetry, and a hop may be taken either way. Up to five of the lowest forms are listed, with those on the path. Other atoms than those named may lie well off their sites.", "forms": {"A": {"r2SCAN_energy_eV": 0.0, "is": "Sb on a site of Al, with a displaced Al atom 3.0 Å from it. Nearest to the guest are 6 O at 1.94 to 2.06 Å."}, "B": {"r2SCAN_energy_eV": 0.09, "is": "Sb on a site of Al, with a displaced Al atom 3.0 Å from it. Nearest to the guest are 6 O at 1.94 to 2.04 Å."}, "C": {"r2SCAN_energy_eV": 0.1, "is": "Sb on a site of Al, with a displaced Al atom 3.0 Å from it. Nearest to the guest are 6 O at 1.94 to 2.02 Å."}, "D": {"r2SCAN_energy_eV": 0.62, "is": "Sb on a site of Al, with a displaced Al atom 3.2 Å from it. Nearest to the guest are 6 O at 1.93 to 2.03 Å."}, "E": {"r2SCAN_energy_eV": 0.98, "is": "Sb on a site of Al, with a displaced Al atom 3.0 Å from it. Nearest to the guest are 6 O at 1.94 to 2.15 Å."}, "F": {"r2SCAN_energy_eV": 1.22, "is": "Sb between the sites. Nearest to the guest are 6 O at 1.89 to 2.07 Å."}, "G": {"r2SCAN_energy_eV": 1.45, "is": "Sb between the sites. Nearest to the guest are 6 O at 1.89 to 2.06 Å."}, "H": {"r2SCAN_energy_eV": 1.59, "is": "Sb between the sites. Nearest to the guest are 6 O at 1.91 to 2.11 Å."}, "I": {"r2SCAN_energy_eV": 1.83, "is": "Sb between the sites, with a displaced Al atom 2.8 Å from it. Nearest to the guest are 6 O at 1.86 to 2.12 Å."}}, "hops": [{"hop": 1, "between": ["F", "H"], "largest_moves": "Al by 1.4 Å", "r2SCAN_energies_along_it_eV": [1.22, 1.35, 2.0, 1.73, 1.59]}, {"hop": 2, "between": ["I", "H"], "largest_moves": "Sb by 1.4 Å and Al by 1.4 Å", "r2SCAN_energies_along_it_eV": [1.83, 2.28, 2.5, 2.25, 1.7, 1.59]}, {"hop": 3, "between": ["G", "I"], "largest_moves": "Sb by 1.5 Å and Al by 1.2 Å", "r2SCAN_energies_along_it_eV": [1.45, 1.69, 2.17, 2.51, 2.19, 1.83], "is_the_highest": true}, {"hop": 4, "between": ["F", "G"], "largest_moves": "Al by 0.8 Å", "r2SCAN_energies_along_it_eV": [1.22, 1.37, 1.57, 1.52, 1.45]}, {"hop": 5, "between": ["F", "G"], "largest_moves": "Al by 1.0 Å", "r2SCAN_energies_along_it_eV": [1.22, 1.25, 1.3, 1.57, 1.45]}], "a_sequence_of_hops_that_repeats": [1, 2, 3, 4, 1, 2, 3, 5], "at_the_highest_saddle": "Nearest to the guest are 4 O at 1.84 to 1.98 Å and 1 O at 2.30 Å.", "r2SCAN_top_of_the_lowest_path_found_that_passes_through_A_as_relaxed_eV": 3.28}, "r2SCAN_as_relaxed_by_sites_in_the_supercell_eV": {"80": 2.64, "320": 2.51, "80, for the larger cell's form and saddle": 2.52}, "structures": {"about": "The cells are the host's r²SCAN ones. The atoms are those within 4.5 Å of the guest, in Å from it, as r²SCAN relaxed them. The saddle needn't lie beside the lowest form.", "space_group": "Ia-3d (230)", "conventional_cell_ang": [[12.009, 0.0, 0.0], [0.0, 12.009, 0.0], [0.0, 0.0, 12.009]], "supercell_ang": [[12.009, 12.009, 0.0], [12.009, -12.009, 0.0], [-12.009, 0.0, -12.009]], "lowest_form": ["Sb 0.00 0.00 0.00", "O 1.83 0.58 -0.31", "O 0.33 -1.84 -0.57", "O -1.79 -0.61 0.49", "O -0.65 0.36 -1.81", "O -0.36 1.84 0.61", "O 0.41 -0.38 1.99", "Al -1.71 -0.79 2.32", "Al 3.03 -0.04 -1.53", "Al 1.48 -3.07 0.07", "Al -0.02 1.53 -3.05", "Al -1.57 3.05 -0.01", "Y -3.16 -0.04 -1.49", "Y -0.08 -1.55 -3.13", "Y 1.50 3.18 0.01", "Y 3.18 0.06 1.51", "Y -1.60 -3.16 -0.04", "Y 0.03 1.68 3.14", "O -2.26 1.18 2.57", "O 2.31 -1.22 -2.61", "O 1.16 2.62 -2.34", "O 2.58 -2.36 1.25", "O -1.40 -2.54 2.40", "O -2.65 2.38 -1.22", "Al 0.57 -1.23 3.64", "O -0.92 -0.41 4.07", "O 2.34 1.26 3.32", "O 0.55 0.36 -4.22", "O 4.21 -0.61 -0.37", "Al -3.80 0.71 1.83", "O 0.29 -4.22 0.64", "O 3.34 2.42 1.21", "O -0.42 4.25 -0.57", "O -1.27 -3.38 -2.38", "O -2.44 -1.21 -3.35", "O -3.42 -2.37 -1.18", "O 1.17 3.44 2.39", "O -4.35 0.70 0.23"], "highest_saddle": ["Sb 0.00 0.00 0.00", "O 0.28 1.76 -0.46", "O -0.25 -1.12 1.49", "O -1.42 -0.89 -0.96", "O 1.84 -0.73 0.09", "O -2.01 0.57 0.95", "O 0.58 -0.02 -2.35", "Al -2.12 -1.49 0.95", "Al -0.42 -1.48 -2.36", "Al 2.62 0.21 1.34", "O 1.72 1.46 2.01", "O 0.72 -2.53 -1.56", "Al 1.04 1.93 -2.28", "Y -2.17 2.19 -0.77", "Y 1.08 -2.92 0.88", "Al -1.84 1.81 2.28", "O -1.41 -3.12 0.49", "O 2.76 1.24 -1.82", "O -1.35 3.11 1.19", "Y 2.57 -1.26 -2.26", "O -0.79 2.47 -2.59", "O -0.67 1.17 3.42", "Y 1.06 3.41 0.90", "O -2.37 -1.87 2.68", "O -3.77 -1.53 0.24", "Y -0.47 -1.27 3.91", "O -3.14 1.14 -2.53", "O 1.42 3.63 -1.63", "O 4.20 0.55 0.55", "O -1.64 -1.88 -3.47", "O 1.40 -2.51 3.19", "Y -3.49 -1.23 -2.24", "O 3.51 -0.81 2.46", "Al 1.09 1.79 3.84", "Al 3.97 1.87 -0.71"]}, "notes_on_the_results": {"doubts": ["In r²SCAN a form with the displaced host atom further from the guest, or the host further rearranged, lies up to 0.6 eV below the lowest compact form. It isn't the zero here, so the barrier may be too low by that much, or the defect may break up before it travels."]}, "warnings_in_any_run_including_those_set_aside": {"cutoff_below_recommended": "The cutoff of 420 eV is below the recommended 500 eV.", "neb_end_point": "The first end point is at least 0.621 eV higher than another geometry on the same side of the energy maximum, so the barrier from this end point is underestimated.", "barrier_in_doubt": "The path is highest at an end point, so it has no barrier, to the accuracy of force_tolerance."}, "run_times": ["a first look at one charge, with several r²SCAN relaxations side by side, in our DFT code (81 atoms): 138 s on 16 vCPUs (AMD EPYC).", "a stretch of the search, which is many r²SCAN relaxations and elastic bands, in our DFT code, 6 runs (81 to 321 atoms): 4,554 to 6,186 s each on 16 vCPUs (AMD EPYC).", "r²SCAN single point, in our DFT code, 2 runs (81 atoms): 12 to 15 s each on 16 vCPUs (AMD EPYC).", "r²SCAN single point, at the higher cutoff and on the finer mesh, in our DFT code, 9 runs (321 atoms): 77 to 123 s each on 16 vCPUs (AMD EPYC).", "relaxations in r²SCAN and then in HSE06, in our DFT code, 3 runs (81 atoms): 53 to 61 s each on 16 vCPUs (AMD EPYC).", "elastic bands in r²SCAN and then in HSE06, with their ends' relaxations, in our DFT code, 6 runs (81 atoms): 204 to 545 s each on 16 vCPUs (AMD EPYC).", "HSE06 single point, in our DFT code (81 atoms): 34 s on 16 vCPUs (AMD EPYC).", "r²SCAN single points that test a closed shell against spin-polarised states, in our DFT code, 3 runs (81 to 321 atoms): 41 to 199 s each on 16 vCPUs (AMD EPYC)."]}